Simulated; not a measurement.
{"formula": "C14H12O2S2", "space_group": "P-1", "property": "relaxed structure and formation energy", "method": {"name": "r²SCAN+rVV10", "program": "dft", "known_error": "On molecular and organic crystals with hydrogen in our tests, none with a Hubbard U, it put 14 formation energies 0.1 eV per atom below their measured enthalpies, and made volumes 5% too small, on average. Its competing phases and elements may have used any of our builds. Put on one zero, their energies agreed within 0.13 meV per atom in nine of ten, but about one magnetic run in fifty ended in another state."}, "notes": ["The hull is built from a list of measured and predicted phases of these elements, in the same method. Most of those were relaxed by a learned potential and then loosely by DFT, which in a few left the potential's cell as it was.", "The formation energy leaves out zero-point energy, which matters with so much hydrogen.", "The cohesive energy is relative to free atoms, and not to free molecules.", "An organic compound can lie far above the hull and still keep, since its bonds change only over high barriers.", "The groups are judged by their atoms' distances, and leave out bonds to metals.", "A label such as C1 counts that element's sites, in the structure's order.", "The formation energy is relative to graphite, H₂ molecules, O₂ molecules and orthorhombic S₈.", "Our list of phases has no other structure of this formula, so none was compared.", "In a crystal of molecules, the gap in r²SCAN+rVV10 was typically 35 to 45% narrower than by G₀W₀ in our tests."], "values": {"formation_energy_eV_per_atom": -0.072, "energy_above_hull_meV_per_atom": 227, "cohesive_energy_eV_per_atom": 5.0, "band_gap_eV": 3.35, "gap_is_direct": false, "least_direct_gap_eV": 3.37, "density_g_per_cm3": 1.57, "volume_Å3_per_atom": 9.74, "magnetic_order": "none", "covalent_groups_of_non_metals_per_formula_unit": {"C14H12O2S2": 1}, "dimensions_of_bonding": 0, "is_polar": false, "nearest_neighbours_Å": {"C–H": 1.08, "C–C": 1.39, "O–S": 1.49}, "neighbours": {"C1 and C6": "3 C at 1.40 to 1.49 Å", "C2, C3, C5, C8, C9, C10, C13 and C14": "1 H at 1.08 to 1.09 Å and 2 C at 1.39 to 1.40 Å (C–C–C 119 to 121°)", "C4 and C7": "2 C at 1.39 to 1.40 Å (122° apart) and 1 S at 1.81 Å", "C11 and C12": "2 H at 1.09 Å (109 to 110° apart), 1 C at 1.49 Å and 1 S at 1.84 Å (C–C–S 117°)", "H1, H2, H3, H4, H5, H6, H7, H8, H9, H10, H11 and H12": "1 C at 1.08 to 1.09 Å", "O1 and O2": "1 S at 1.49 to 1.50 Å", "S1 and S2": "1 O at 1.49 to 1.50 Å and 2 C at 1.81 to 1.84 Å"}, "lowest_mixture_of_other_formulas": [{"formula": "C", "share_of_atoms": 0.4}, {"formula": "CH4", "space_group": "I-43m", "share_of_atoms": 0.333, "formation_energy_eV_per_atom": -0.258, "structure_is_from": "the Materials Project"}, {"formula": "H2O", "space_group": "R-3", "share_of_atoms": 0.2, "formation_energy_eV_per_atom": -1.067, "structure_is_from": "the Materials Project"}, {"formula": "S", "share_of_atoms": 0.067}], "energy_above_that_mixture_meV_per_atom": 227}, "structure": {"cell": {"a": 7.611, "b": 8.44, "c": 10.301, "alpha": 100.96, "beta": 95.79, "gamma": 113.47}, "sites": [["C", "2i", 0.0052, 0.3251, 0.3878], ["C", "2i", 0.0217, 0.7883, 0.5253], ["C", "2i", 0.0485, 0.0976, 0.8531], ["C", "2i", 0.0557, 0.7007, 0.9525], ["C", "2i", 0.1467, 0.9347, 0.1541], ["C", "2i", 0.1421, 0.3375, 0.0553], ["C", "2i", 0.1543, 0.7125, 0.7121], ["C", "2i", 0.2011, 0.9314, 0.5381], ["C", "2i", 0.1904, 0.2314, 0.9569], ["C", "2i", 0.1994, 0.8342, 0.0562], ["C", "2i", 0.1965, 0.4827, 0.4081], ["C", "2i", 0.3029, 0.4899, 0.1571], ["C", "2i", 0.3352, 0.8527, 0.7237], ["C", "2i", 0.3588, 0.9636, 0.6368], ["H", "2i", 0.1004, 0.2404, 0.5537], ["H", "2i", 0.0904, 0.0195, 0.7771], ["H", "2i", 0.1824, 0.5977, 0.3832], ["H", "2i", 0.2194, 1.0188, 0.4709], ["H", "2i", 0.257, 0.04, 0.2353], ["H", "2i", 0.2737, 0.5202, 0.512], ["H", "2i", 0.2719, 0.6065, 0.184], ["H", "2i", 0.3503, 0.8559, 0.0583], ["H", "2i", 0.343, 0.258, 0.9624], ["H", "2i", 0.4384, 0.5279, 0.1189], ["H", "2i", 0.454, 0.8706, 0.801], ["H", "2i", 0.4982, 0.0756, 0.6458], ["O", "2i", 0.3444, 0.6211, 0.8898], ["O", "2i", 0.4375, 0.3862, 0.6178], ["S", "2i", 0.1382, 0.5759, 0.8298], ["S", "2i", 0.3793, 0.4483, 0.3174]], "relaxed_in": "r²SCAN+rVV10", "before_relaxation": {"source": "a measured one from the Crystallography Open Database", "space_group": "P-1", "cell": {"a": 7.697, "b": 8.697, "c": 10.528, "alpha": 101.21, "beta": 96.25, "gamma": 113.32}, "sites": [["C", "2i", 0.0087, 0.328, 0.3839], ["C", "2i", 0.0139, 0.7801, 0.5308], ["C", "2i", 0.0532, 0.1067, 0.8615], ["C", "2i", 0.0542, 0.7002, 0.9493], ["C", "2i", 0.1404, 0.9298, 0.1462], ["C", "2i", 0.1418, 0.3414, 0.0581], ["C", "2i", 0.1507, 0.7111, 0.7139], ["C", "2i", 0.1893, 0.92, 0.543], ["C", "2i", 0.1918, 0.2401, 0.9627], ["C", "2i", 0.1948, 0.8338, 0.051], ["C", "2i", 0.1977, 0.4838, 0.4048], ["C", "2i", 0.3004, 0.4926, 0.1593], ["C", "2i", 0.3278, 0.8491, 0.7247], ["C", "2i", 0.3462, 0.9536, 0.6391], ["H", "2i", 0.095, 0.249, 0.539], ["H", "2i", 0.113, 0.052, 0.785], ["H", "2i", 0.186, 0.585, 0.382], ["H", "2i", 0.2014, 0.9916, 0.4862], ["H", "2i", 0.24, 0.022, 0.217], ["H", "2i", 0.262, 0.51, 0.491], ["H", "2i", 0.269, 0.588, 0.189], ["H", "2i", 0.32, 0.855, 0.05], ["H", "2i", 0.322, 0.269, 0.97], ["H", "2i", 0.414, 0.524, 0.125], ["H", "2i", 0.436, 0.872, 0.795], ["H", "2i", 0.464, 0.042, 0.643], ["O", "2i", 0.3418, 0.6269, 0.8906], ["O", "2i", 0.4425, 0.389, 0.6202], ["S", "2i", 0.1379, 0.5812, 0.8302], ["S", "2i", 0.3758, 0.4521, 0.3152]]}}, "measured": ["Measured at 298 K: a = 7.697 Å, b = 8.697 Å, c = 10.528 Å, α = 101.21°, β = 96.25° and γ = 113.32° (Journal of the American Chemical Society, 2008; COD 4107584). The relaxed volume is 5.9% smaller. In the measured cell, the relaxed fractional coordinates put every atom but H within 0.13 Å of its measured place, and every H within 0.31 Å. A measured place of H is often rough, above all where it was found with X-rays, which hardly see H and put it too near the atom that it is bonded to."], "notes_on_the_results": {"notes": ["DFT reaches this structure both by itself and after a learned potential has taken the relaxation's first steps. No distortion of lower symmetry was looked for, except any that an order of spins or orbitals brings, so the crystal may be unstable against one.", "Its volume ends 6% smaller than in the measured structure from which it began. The calculation leaves out thermal and zero-point expansion.", "The strongest bonds, judged by their lengths, form separate C₁₄H₁₂O₂S₂ groups, and the shortest contact between those is H–H at 2.12 Å. Between atoms other than H it is C–O at 3.12 Å.", "No moments survive from a start with parallel spins.", "The band gap is indirect, from the zone-boundary point k = (0.5, −0.5, 0.5) to a point near k = (0.37, −0.2, 0.42). At their nearest, the two edges' k-points lie 0.22 Å⁻¹ apart. The least direct gap lies at the zone-boundary point k = (0.5, −0.5, 0.5). Here k is in the reciprocal axes of the conventional cell."]}, "run_times": {"relaxation_and_ground_state": ["The learned potential PET-MAD, first guess at the structure, which DFT may not use (60 atoms): 39 s on 4 vCPUs (Intel Xeon).", "r²SCAN+rVV10 single point, 2 runs (60 atoms, 18 k-points, spin-polarised): 8 to 18 s each on 16 vCPUs.", "r²SCAN+rVV10 relaxation, 5 runs (60 atoms): from 14 s (18 k-points, 2 steps) to 39 s (18 k-points, 14 steps) on 16 vCPUs (Intel Xeon), summing to 2.1 min.", "r²SCAN+rVV10 single point with band energies, 3 runs (60 atoms, 18 k-points): from 7 s (bands at 30 k-points) to 15 s (bands at 95 k-points) on 16 vCPUs (AMD EPYC), summing to 31 s.", "Together these used 51 vCPU-minutes."]}}